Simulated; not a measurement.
{"formula": "La2ScAl", "space_group": "P4mm", "property": "magnetic ground state among collinear orders", "method": {"name": "r²SCAN", "program": "dft", "known_error": "On metals with no moment on V to Ni or in an f shell in our tests, it told rightly whether a magnet has a net moment or is an antiferromagnet in 4 of 7, gave moments to 7 of 18 that have no magnetic order, and made weak magnets' moments several times too large. Its competing phases and elements may have used any of our builds. Put on one zero, their energies agreed within 0.13 meV per atom in nine of ten, but about one magnetic run in fifty ended in another state."}, "notes": ["The moments are spins alone, and a site's is that within a sphere whose radius is about 0.4 of its atom's shortest bond.", "A label such as La1 counts that element's sites, in the structure's order.", "r²SCAN can give a metal moments that are too large, or that the real one lacks, and can choose the wrong order."], "caution": "Some of these results are doubtful; see the notes after them.", "structure": {"cell": {"a": 3.625, "c": 8.752}, "sites": [["La", "1a", 0, 0, 0], ["La", "1b", 0.5, 0.5, 0.3178], ["Sc", "1a", 0, 0, 0.5895], ["Al", "1b", 0.5, 0.5, 0.7589]], "relaxed_in": "r²SCAN", "starting_structure": "a calculated one from the Alexandria database"}, "values": {"magnetic_order": "antiferromagnetic", "kind_of_order_is_decided_in_this_method": true, "net_moment_μB_per_formula_unit": 0.0, "site_moments_μB": {"La1": [0.34, -0.34], "Sc": [0.35, -0.35], "Al": [0.04, -0.04]}, "list_of_orders": [{"order": "the ground state's order (spins opposed in none of the La1–La1 pairs at 3.61 Å, none of the La1–Sc pairs at 3.62 Å and all at 5.18 Å)", "energy_meV_per_magnetic_atom": -1.7}, {"order": "spins opposed in none of the La1–La1 pairs at 3.61 Å, all of the La1–Sc pairs at 3.62 Å and all at 5.18 Å", "energy_meV_per_magnetic_atom": 0}, {"order": "spins opposed in half of the La1–La1 pairs at 3.61 Å, none of the La1–Sc pairs at 3.62 Å and none at 5.18 Å (0.1 μB on La and 0.2 μB on Sc)", "energy_meV_per_magnetic_atom": 18.9}]}, "ground_state": {"method": "r²SCAN", "program": "dft", "energy_above_hull_meV_per_atom": 89}, "notes_on_the_results": {"notes": ["By their coarse meshes of k-points, the list's energies can be several meV off.", "Spins are parallel out to 5.13 Å, and opposed in all of the La1–Sc pairs at 5.16 Å and in none at 6.26 Å. The spins form (001) layers 3.6 to 5.2 Å apart, two up and two down.", "This is the lowest state found from 13 collinear starts. The list's distances and energies, per magnetic atom, are from rougher runs with fewer k-points, on the structure relaxed from parallel spins. With the two compared states relaxed and with the full k-points, this state lies 3.0 meV per magnetic atom below the state that parallel spins led to. Some spins of a parallel start turned over by themselves, so there is no relaxed parallel state to compare with. The list leaves out the state without moments, which lies at +32. The atoms that count as magnetic here are half of the La and all of the Sc."]}}